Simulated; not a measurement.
{"formula": "ScIrIn", "space_group": "P-62m", "property": "relaxed structure and formation energy", "method": {"name": "r²SCAN", "program": "dft", "known_error": "On alloys and other crystals with few anions or none in our tests, it missed measured formation enthalpies by 0.05 eV per atom and volumes by 1.5% on average. Its competing phases and elements may have used any of our builds. Put on one zero, their energies agreed within 0.13 meV per atom in nine of ten, but about one magnetic run in fifty ended in another state."}, "notes": ["A learned potential took the relaxation's first steps, and DFT finished it. No distortion of lower symmetry was looked for, except any that an order of spins or orbitals brings, so the crystal may be unstable against one.", "The values with spin–orbit coupling rest on a further run, with no atom moved. All the others leave it out.", "The hull is built from a list of measured and predicted phases of these elements, in the same method. Most of those were relaxed by a learned potential and then loosely by DFT, which in a few left the potential's cell as it was.", "In our tests the cohesive energies of 22 transition metals missed by 0.4 eV per atom on average, and a compound carries its elements' errors in proportion.", "The states at the Fermi level are averaged over about 0.1 eV.", "A label such as Ir1 counts that element's sites, in the structure's order.", "The formation energy is relative to hcp Sc (ferromagnetic in r²SCAN, unlike the real metal; the moments lower that metal by about 40 meV per Sc atom), fcc Ir and tetragonal In.", "Our list of phases has no other structure of this formula, so none was compared."], "structure": {"cell": {"a": 7.71, "c": 3.252}, "sites": [["Sc", "3f", 0.3903, 0, 0], ["Ir", "1a", 0, 0, 0], ["Ir", "2d", "1/3", "2/3", 0.5], ["In", "3g", 0.7181, 0, 0.5]], "relaxed_in": "r²SCAN", "before_relaxation": {"source": "a calculated one from the Alexandria database", "space_group": "P-62m", "cell": {"a": 7.773, "c": 3.249}, "sites": [["Sc", "3f", 0.3889, 0, 0], ["Ir", "1a", 0, 0, 0], ["Ir", "2d", "1/3", "2/3", 0.5], ["In", "3g", 0.7169, 0, 0.5]]}}, "values": {"formation_energy_eV_per_atom": -0.732, "energy_above_hull_meV_per_atom": 50, "cohesive_energy_eV_per_atom": 5.25, "band_gap_eV": 0.0, "states_at_fermi_level_per_eV_per_atom": 0.6, "unenhanced_sommerfeld_coefficient_mJ_per_K2_per_mol_of_atoms": 1.42, "density_g_per_cm3": 10.47, "volume_Å3_per_atom": 18.6, "magnetic_order": "none", "formation_energy_with_spin_orbit_eV_per_atom": -0.726, "band_gap_with_spin_orbit_eV": 0.0, "states_at_fermi_level_with_spin_orbit_per_eV_per_atom": 0.63, "dimensions_of_bonding": 3, "is_polar": false, "nearest_neighbours_Å": {"Ir–In": 2.71, "Sc–Ir": 2.88}, "neighbours": {"Sc": "5 Ir (4 at 2.88 and 1 at 3.01 Å), 6 In (2 at 3.01 and 4 at 3.14 Å) and 2 Sc at 3.25 Å", "Ir1": "6 In at 2.71 Å and 3 Sc at 3.01 Å", "Ir2": "3 In at 2.79 Å, 6 Sc at 2.88 Å and 2 Ir at 3.25 Å", "In": "4 Ir (2 at 2.71 and 2 at 2.79 Å), 6 Sc (2 at 3.01 and 4 at 3.14 Å) and 2 In at 3.25 Å [anticuboctahedron]"}, "lowest_mixture_of_other_formulas": [{"formula": "ScIr", "space_group": "Pm-3m", "share_of_atoms": 0.533, "formation_energy_eV_per_atom": -1.122, "structure_is_from": "the Materials Project"}, {"formula": "ScIrIn5", "space_group": "P4/mmm", "share_of_atoms": 0.467, "formation_energy_eV_per_atom": -0.392, "structure_is_from": "Alexandria"}], "energy_above_that_mixture_meV_per_atom": 50}, "notes_on_the_results": {"notes": ["No lower state came from starting with parallel or opposed spins."]}, "run_times": {"relaxation_and_ground_state": ["The learned potential PET-MAD, first guess at the structure, which DFT may not use (9 atoms): 13 s on 4 vCPUs (AMD EPYC).", "r²SCAN single point, 10 runs (9 atoms): from 9 s (275 k-points, light settings) to 34 s (275 k-points, spin-polarised, light settings) on 4 vCPUs (AMD EPYC), summing to 2.8 min.", "r²SCAN single point, 4 runs (18 atoms, spin-polarised, light settings): from 16 s (150 k-points) to 28 s (198 k-points) on 16 vCPUs (AMD EPYC), summing to 95 s.", "r²SCAN relaxation (9 atoms, 300 k-points, 4 steps): 19 s on 4 vCPUs (AMD EPYC).", "r²SCAN relaxation (9 atoms, 735 k-points, 5 steps): 17 s on 16 vCPUs (AMD EPYC).", "r²SCAN single point with band energies (9 atoms, 300 k-points, bands at 144 k-points): 11 s on 16 vCPUs (AMD EPYC).", "r²SCAN single point with density of states (9 atoms, 144 k-points, 1,152-point k-mesh for the density of states): 19 s on 4 vCPUs (AMD EPYC).", "r²SCAN+SOC single point with density of states (9 atoms, 144 k-points, 1,152-point k-mesh for the density of states): 22 s on 16 vCPUs (AMD EPYC).", "Together these used 53 vCPU-minutes."]}}